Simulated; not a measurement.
{"subject": "Diffusion of one W adatom on Mo(110) with Co in a quarter of its top layer", "series": ["Adatoms on Mo(110) with Co in a quarter of its top layer, in which the adatom changes", "W adatoms on Mo(110), with a solute in a quarter of its top layer, in which the solute changes"], "substrate": "The cell has Co₄Mo₆₀ and one adatom, in 10.84 × 10.84 Å at 109°, and is 22.1 Å high. It was cut from the bcc crystal (a = 3.130 Å in PBEsol), with close-packed rows along x, and its lowest 32 atoms are held. The added element's arrangement is a chosen model, p(2×2), and wasn't compared with others, such as mixed, clustered or misfitted ones. In PBEsol the slab's moments of over 0.3 μB are all parallel. The clean slab was relaxed in each semilocal method, also from one random shake, which found nothing lower by over 0.02 eV. No other reconstruction was tried, whatever the real face does.", "method": {"PBEsol": "Plane-wave PAW in the DFT code, with a cutoff of 420 eV (the middle of a smooth one), 3 × 3 k-points centred on Γ, Gaussian smearing of 0.15 eV extrapolated to zero, and a dipole correction. Spin is collinear, with a free moment. Each site and saddle is converged to 0.03 eV/Å on DFT's own forces, and each saddle's DFT curvature along its path is negative or nearly zero, unless a doubt says otherwise. Forces had an SCF tolerance of 1e-6 eV an atom, which is looser than the default. Each energy had the default, and the program's search for lower electronic states. In a magnetic slab that search keeps the order of the slab's moments.", "r²SCAN+rVV10": "Converged in the same way at its own lattice constant (+0.4%), with a cutoff of 510 eV. Its points began at PBEsol's, and it had no search of its own for other sites or paths.", "RPBE": "Converged in the same way at its own lattice constant (+1.4%), with a cutoff of 420 eV. Its points began at PBEsol's, and it had no search of its own for other sites or paths.", "search": "The learned potential PET-OMat-S v1.0.0, corrected to this case's 30 PBEsol points, proposed the structures. From 13 unlike places it found 2 sites and traced 5 paths between sites, and 3 exchanges with one surface atom, of which DFT followed the lowest if it came within about 0.6 eV of the hops. Every energy here is DFT's, but which sites a saddle joins, and the stability of each point in other directions, rest on that corrected potential.", "left_out": "The energies have no zero-point or thermal part, and no spin–orbit coupling. The cell is neutral, and the surface has no defects but those named."}, "known_errors": ["No measurement on a strained, capped, alloyed or partly covered metal was compared. Against 87 measured barriers on flat faces, mostly of metals, r²SCAN+rVV10's median error is 26% (0.08 eV), more often too high than too low, which misses our mark of 20%. Between cases that share an adatom or a substrate and differ by over 0.1 eV, it has the right order in 169 of 186 pairs, with a mean error of 47% of the mean difference. The measurements have errors too, and those of different laboratories sometimes differ severalfold. On the 67 that all three have, the median errors are 25% in r²SCAN+rVV10, 26% in PBEsol and 19% in RPBE.", "Against 26 measured adsorption energies of metal atoms, nearly all on metals, r²SCAN+rVV10's median error is 26% (0.53 eV; always guessing the measured median gives 15%), and it binds too strongly in 21. That misses our mark of 10%.", "A harder search from other starts, begun on another potential, was made for 24 random cases of this sort. It changed none of 31 barriers by over 0.03 eV, and 2 more had a value in only one of the searches. Rearranged structures are only met by chance, and it met one over 0.1 eV below the usual search's lowest in 1 of those cases. In one its lowest site was 1.6 eV (20%) higher.", "In 15 random cases on flat metals, two more layers with a finer k-mesh and more vacuum changed barriers by a mean of 0.01 eV (2% of their mean size) and at most 0.03 eV, and adsorption energies by a mean of 0.04 eV (1% or less of their mean size) and at most 0.14 eV. In 1 case the larger cell gave no barrier. In one more the two cells' lowest sites were unlike structures, 2.8 eV apart.", "In 11 random cases on flat metals, a wider cell changed barriers by a mean of 0.01 eV (3% of their mean size) and at most 0.07 eV, and adsorption energies by a mean of 0.04 eV (1% of their mean size) and at most 0.11 eV. In one more the two cells' lowest sites were unlike structures, 1.1 eV apart."], "meanings": "An adsorption energy is from the clean slab and the free atom, and is negative where the atom binds. A barrier for hopping is the highest saddle on the lowest route that was found from the adatom's lowest site to a copy of it, less that site's energy. A structure counts as rearranged, and not as a site, if an atom of the slab has left its place, or if the adatom lies over 2 Å below where it would touch the slab from above (by covalent radii). In an exchange the adatom takes a surface atom's place, and that atom becomes the adatom. Its barrier also counts from the lowest site.", "energies_eV": {"barrier for hopping, in the easiest direction": {"PBEsol": 1.477, "r²SCAN+rVV10": 1.036, "RPBE": 1.148}, "barrier for exchange with a surface atom": {"PBEsol": 0.945, "r²SCAN+rVV10": 1.351, "RPBE": 1.113}, "adsorption energy": {"PBEsol": -7.786, "r²SCAN+rVV10": -6.603, "RPBE": -6.283}}, "agreement_between_methods": ["The barrier for hopping spans 0.441 eV among these 3 methods, or 36% of their mean size.", "The adsorption energy spans 1.503 eV among these 3 methods, or 22% of their mean size.", "Of the easiest hop and exchange, the easiest hop is lower in r²SCAN+rVV10, while exchange is lower in PBEsol and RPBE.", "They agree on the sign of each energy that more than one of them gives."], "rates_per_second": {"about": "At 25, 100, 250 and 400 °C, for crossing one copy of that saddle from the site that its barrier counts from, by transition-state theory with no tunnelling or recrossing. Every method takes PBEsol's prefactors, which treat the adatom alone, on a held slab, as a quantum harmonic oscillator. The prefactors haven't been checked against measurements, and an error of 0.1 eV in a barrier changes a rate 49-fold at 25 °C and 5.6-fold at 400 °C.", "hopping, in the easiest direction": {"prefactor": "2.4e12, 2.4e12, 2.4e12, 2.4e12 (from vibrations of 2.7, 3.3 and 4.7 THz at the site, and 3.2 and 5.5 THz across the saddle)", "PBEsol": "2.6e-13, 2.7e-8, 1.4e-2, 2.1e1", "r²SCAN+rVV10": "7.5e-6, 2.5e-2, 2.5e2, 4.3e4", "RPBE": "9.6e-8, 7.6e-4, 2.1e1, 6.2e3", "fastest_over_slowest": "2.8e7, 9.0e5, 1.8e4, 2.0e3"}, "exchange with a surface atom": {"prefactor": "2.4e12, 2.4e12, 2.4e12, 2.4e12 (assumed to be that for hopping in the easiest direction, so these rates may be tenfold off or more)", "PBEsol": "2.6e-4, 4.2e-1, 1.9e3, 2.0e5", "r²SCAN+rVV10": "3.5e-11, 1.4e-6, 2.4e-1, 1.9e2", "RPBE": "3.7e-7, 2.3e-3, 4.6e1, 1.1e4", "fastest_over_slowest": "7.3e6, 3.0e5, 8.2e3, 1.1e3"}}, "routes_in_PBEsol": {"barrier for hopping, in the easiest direction": "Routes of this height span the whole plane. On the corrected potential one of them has 2 moves, of 1.9 and 3.6 Å, and advances by (5.4, 0.0) Å.", "barrier for exchange with a surface atom": "On the corrected potential the Mo atom that is pushed out ends 4.5 Å from where the adatom was."}, "sites_and_saddles_in_PBEsol": {"lowest site": {"place": "0.2 Å from a long bridge (the lattice's own site)", "nearest_neighbours_A": "1 Co at 2.25, 1 Mo at 2.48, 2 Mo at 2.55", "height_over_the_clean_slab's_outermost_atom_A": 1.42, "most_displaced_atom_of_the_slab": "Co, by 0.31 Å", "adatom's_Bader_charge_e": -0.05, "adatom's_Hirshfeld_moment_muB_along_the_top_layer's": -0.02, "change_in_the_work_function_eV": -0.24, "atoms_around_the_adatom_A": "W 0.00 0.00 0.00; Co -0.95 -1.34 -1.54; Mo 1.18 1.66 -1.42; Mo 1.89 -1.04 -1.36; Mo -1.61 1.43 -1.36; Mo 0.13 0.19 -3.48; Mo 0.14 -3.64 -1.42; Mo -3.48 -1.08 -1.42"}, "saddle of the hop": {"energy_over_the_lowest_site_eV": 1.477, "place": "a short bridge", "nearest_neighbours_A": "1 Mo at 2.30, 1 Mo at 2.35", "height_over_the_clean_slab's_outermost_atom_A": 1.79, "most_displaced_atom_of_the_slab": "Mo, by 0.18 Å", "adatom's_Bader_charge_e": -0.11, "adatom's_Hirshfeld_moment_muB_along_the_top_layer's": 0.03, "change_in_the_work_function_eV": -0.26, "adatom's_rough_share_of_the_motion_along_the_path": 0.88, "atoms_around_the_adatom_A": "W 0.00 0.00 0.00; Mo -0.52 1.38 -1.76; Mo 0.41 -1.42 -1.82; Mo -2.23 -1.17 -1.67; Co 2.13 1.18 -1.85; Mo 3.10 -1.29 -1.75; Co -3.28 1.27 -1.97; Mo -1.44 -0.02 -3.87; Mo 1.29 0.01 -3.93"}, "saddle of the exchange": {"energy_over_the_lowest_site_eV": 0.945, "nearest_neighbours_A": "1 Co at 2.20, 1 Mo at 2.30, 1 Mo at 2.64", "height_over_the_clean_slab's_outermost_atom_A": 0.76, "most_displaced_atom_of_the_slab": "Mo, by 0.78 Å", "adatom's_Bader_charge_e": -0.08, "adatom's_Hirshfeld_moment_muB_along_the_top_layer's": 0.01, "change_in_the_work_function_eV": 0.0, "adatom's_rough_share_of_the_motion_along_the_path": 0.61, "atoms_around_the_adatom_A": "W 0.00 0.00 0.00; Co -0.29 1.97 -0.95; Mo 0.75 -2.10 -0.57; Mo -2.07 -1.44 -0.77; Mo 2.42 1.23 -0.74; Mo -1.11 -0.08 -2.77; Mo 1.51 -0.06 -2.74; Mo -2.88 1.15 -0.73; Mo 3.41 -1.31 -0.77; Mo -0.25 -2.69 -2.90; Mo 0.74 2.52 -2.97; Mo -1.30 3.93 -0.58"}, "end of the exchange": {"nearest_neighbours_A": "1 Mo at 2.58, 1 Mo at 2.64, 1 Co at 2.67, 1 Mo at 2.67, 1 Mo at 2.75, 1 Mo at 2.77, 1 Co at 2.86, 1 Mo at 3.01", "height_over_the_clean_slab's_outermost_atom_A": 0.04, "most_displaced_atom_of_the_slab": "Mo, by 2.65 Å, with its neighbours 1 Co at 2.25, 1 Mo at 2.47, 1 Mo at 2.55, 1 W at 2.58 Å", "place": "in the place of the atom that it pushed out", "adatom's_Bader_charge_e": 0.07, "adatom's_Hirshfeld_moment_muB_along_the_top_layer's": -0.01, "change_in_the_work_function_eV": -0.26, "atoms_around_the_adatom_A": "W 0.00 0.00 0.00; Mo 1.62 -1.46 1.39; Mo 0.85 1.31 -2.13; Co -0.95 2.49 -0.24; Mo -0.94 -1.31 -2.13; Mo -2.75 0.00 -0.05; Mo 2.77 0.20 -0.03; Co 0.65 -2.78 -0.16; Mo 1.74 -1.27 -2.10; Mo -1.87 1.25 -2.15; Mo 1.70 2.62 -0.01; Mo -1.86 -2.52 -0.03"}, "other site 1": {"energy_over_the_lowest_site_eV": 0.504, "place": "0.2 Å from a threefold site", "nearest_neighbours_A": "1 Co at 2.26, 2 Mo at 2.42", "height_over_the_clean_slab's_outermost_atom_A": 1.66, "most_displaced_atom_of_the_slab": "Co, by 0.15 Å", "adatom's_Bader_charge_e": 0.02, "adatom's_Hirshfeld_moment_muB_along_the_top_layer's": 0.01, "change_in_the_work_function_eV": -0.27, "atoms_around_the_adatom_A": "W 0.00 0.00 0.00; Co -1.13 0.80 -1.79; Mo 1.68 0.68 -1.60; Mo -0.08 -1.81 -1.60; Mo 2.62 -1.85 -1.62; Mo 0.74 3.25 -1.65; Mo -2.82 -1.79 -1.65; Mo 0.76 -0.54 -3.77; Mo -1.93 3.28 -1.63; Mo -3.74 0.73 -1.63"}}, "clean_surface": {"work_function_eV": {"PBEsol": 4.54, "r²SCAN+rVV10": 4.56, "RPBE": 4.27}, "top_layer's_d_band_centre_from_the_Fermi_level_eV": {"PBEsol": {"Co": -1.23, "Mo": -0.23}}, "largest_Hirshfeld_moment_of_an_atom_muB": {"PBEsol": 1.07, "r²SCAN+rVV10": 1.86, "RPBE": 1.45}}, "free_atom": {"moment_muB": {"PBEsol": 6.0, "r²SCAN+rVV10": 6.0, "RPBE": 6.0}, "note": "Each is that method's lowest state, while the real atom has 4 unpaired electrons (by ASE's table)."}, "run_times": ["r²SCAN+rVV10 relaxation of a bulk metal in the DFT code (1 atoms): 9 s on 8 vCPUs (AMD EPYC).", "r²SCAN+rVV10 relaxation of a clean slab (64 atoms): 568 s on 16 vCPUs (AMD EPYC).", "PBEsol relaxation of a bulk metal in the DFT code (1 atoms): 7 s on 8 vCPUs (AMD EPYC).", "PBEsol relaxation of a clean slab, 2 runs (64 atoms): 47 to 520 s each on 16 vCPUs (AMD EPYC).", "search for sites and paths on the learned potential PET-OMat-S v1.0.0 (65 atoms): 276 s on 8 vCPUs (AMD EPYC).", "PBEsol single points that steer the search in the DFT code, 6 runs (65 atoms): 500 to 1,669 s each on 16 vCPUs (AMD EPYC, Intel Xeon, Intel Xeon 6975P-C, Intel Xeon Platinum 8375C, Intel Xeon Platinum 8488C).", "search for sites and paths on the learned potential PET-OMat-S v1.0.0, corrected to the DFT points so far, 2 runs (65 atoms): 204 to 299 s each on 8 vCPUs (AMD EPYC).", "PBEsol points that settle a minimum, and its search for lower states, in the DFT code, 3 runs (65 atoms): 714 to 1,325 s each on 16 vCPUs (AMD EPYC, Intel Xeon, Intel Xeon 6975P-C).", "PBEsol points that settle a saddle, and its search for lower states, in the DFT code, 2 runs (65 atoms): 1,346 to 1,998 s each on 16 vCPUs (AMD EPYC, Intel Xeon).", "PBEsol single point of a clean slab, with the search for lower states, in the DFT code (64 atoms): 553 s on 16 vCPUs (AMD EPYC).", "PBEsol states of a free atom in the DFT code (1 atoms): 13 s on 8 vCPUs (AMD EPYC).", "PBEsol single points for the adatom's vibrations in the DFT code, 2 runs (65 atoms): 278 to 439 s each on 16 vCPUs (AMD EPYC, Intel Xeon).", "r²SCAN+rVV10 single point of a clean slab, with the search for lower states, in the DFT code (64 atoms): 442 s on 16 vCPUs (AMD EPYC).", "r²SCAN+rVV10 states of a free atom in the DFT code (1 atoms): 32 s on 8 vCPUs (AMD EPYC).", "r²SCAN+rVV10 points that settle a minimum, and its search for lower states, in the DFT code (65 atoms): 2,566 s on 16 vCPUs (Intel Xeon 6975P-C).", "r²SCAN+rVV10 points that settle a saddle, and its search for lower states, in the DFT code, 2 runs (65 atoms): 2,739 to 4,625 s each on 16 vCPUs (Intel Xeon).", "RPBE relaxation of a bulk metal in the DFT code (1 atoms): 7 s on 8 vCPUs (AMD EPYC).", "RPBE relaxation of a clean slab, 2 runs (64 atoms): 39 to 566 s each on 16 vCPUs (AMD EPYC).", "RPBE single point of a clean slab, with the search for lower states, in the DFT code (64 atoms): 511 s on 16 vCPUs (AMD EPYC).", "RPBE states of a free atom in the DFT code (1 atoms): 13 s on 8 vCPUs (AMD EPYC).", "RPBE points that settle a minimum, and its search for lower states, in the DFT code (65 atoms): 1,445 s on 16 vCPUs (Intel Xeon 6975P-C).", "RPBE points that settle a saddle, and its search for lower states, in the DFT code, 2 runs (65 atoms): 1,151 to 2,350 s each on 16 vCPUs (AMD EPYC, Intel Xeon)."]}